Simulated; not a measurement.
{"formula": "WAl2", "space_group": "P6_422", "property": "surface energy and work function", "of": {"face": "(0 0 0 1)", "termination": "WAl2, with WAl2 at 2.25 Å beneath it as cut"}, "method": {"name": "r²SCAN on a slab", "program": "dft", "known_error": "In our r²SCAN tests, work functions were 0.2 eV too low on average and up to 0.7 (37 faces of 16 crystals), and five elements' mean surface energies within 21% of measurement; compounds' are untested."}, "notes": ["The surface stress is rough: in our test on one face of a metal, it went from 0.8 to 1.9 N/m with the mesh and the thickness.", "The cut breaks 19.8 W–Al (2.65 Å), 9.9 Al–Al (2.66 Å) and 9.9 W–W (3.30 Å) bonds per nm², for the two new faces together.", "The slab is bare and stoichiometric. A learned potential (PET-OMat) chose its cut and starting positions, from which r²SCAN relaxed it, with its middle held. A reconstruction may have been missed, and no other thickness was tried.", "The values leave out spin–orbit coupling.", "The remaining notes are on the crystal's structure and ground state.", "A real form can lie above another if it is made at high pressure or temperature. DFT can also misrank two forms, as r²SCAN puts rutile above anatase, and hcp Co above bcc."], "caution": "Some of these results are doubtful; see the notes after them.", "values": {"surface_energy_J_per_m2": 1.99, "work_function_eV": 4.42, "tensile_surface_stress_averaged_over_directions_N_per_m": 3.2, "outer_atoms_move_out_from_slab_middle_A": {"W": -0.24, "Al": 0.17}}, "structure": {"cell": {"a": 4.834, "c": 6.757}, "sites": [["W", "3c", 0.5, 0, 0], ["Al", "6i", 0.1685, 0.337, 0]], "relaxed_in": "r²SCAN", "starting_structure": "a calculated one from the Materials Project", "slab": {"atoms": 18, "thickness_A": 13.5, "surface_cell": {"a": 4.83, "b": 4.83, "gamma": 120.0}}}, "ground_state": {"method": "r²SCAN", "program": "dft", "energy_above_hull_meV_per_atom": 162, "magnetic_order": "none"}, "notes_on_the_results": {"notes": ["Relaxed in the learned potential, the crystal itself gains a little by distorting, which may have lowered this surface energy by up to 0.18 J/m².", "The remaining notes are on the crystal's structure and ground state.", "Another structure of this formula, one from Alexandria in space group Cmcm, lies 109 meV per atom below the crystal."]}, "run_times": {"this_property": ["The learned potential PET-OMat, first guess at the structure, which DFT may not use (9 atoms): 8 s on 4 vCPUs (AMD EPYC).", "The learned potential PET-OMat, screening and relaxations of candidate slabs, 3 runs (at most 112 atoms): from 58 s (1 face) to 4.7 min (14 faces) on 16 vCPUs (AMD EPYC), summing to 7.2 min.", "r²SCAN relaxation in a fixed cell, 3 runs (cell with vacuum): from 29 s (18 atoms, 64 k-points, 4 steps) to 3.8 min (45 atoms, 25 k-points, 7 steps) on 16 vCPUs (AMD EPYC), summing to 6.2 min.", "r²SCAN single point, 4 runs: from 14 s (18 atoms, 144 k-points, cell with vacuum) to 95 s (45 atoms, 49 k-points, cell with vacuum) on 16 vCPUs, summing to 3.4 min.", "r²SCAN single point, 2 runs (9 atoms): 14 s (1,440 k-points) and 52 s (1,536 k-points) on 4 vCPUs (AMD EPYC).", "Together these used 4.5 vCPU-hours.", "These runs were for 3 cuts of its faces together."]}}